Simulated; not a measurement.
{"formula": "Bi6Ti3TeO18", "space_group": "P1", "property": "point defect", "of": {"defect": "Mn on Ti's site", "site": ["Ti", "1a", 0.8703, 0.5439, 0.7802]}, "method": {"name": "r²SCAN supercell at one k-point, searched from several starting structures in PBEsol, corrected for its size, and set against HSE06's band edges", "program": "VASP 6.6.1, with our DFT code for the band edges and the permittivity, and pydefect 0.10.1 for the correction", "known_error": "Twenty-nine levels of Ti to Cu, nearly all in tetrahedral semiconductors, were 0.2 eV from measured ones on average, but both in gaps of over 3.5 eV were 0.8 too high; formation energies were 0.5 eV off for Schottky and Frenkel pairs, nearly all in halides, and a like calculation of neutral oxygen vacancies was 0.8 eV off."}, "notes": ["The band edges are HSE06's, by our DFT code, 3.7 eV apart. Aligned by the mean electrostatic potential, HSE06's valence-band top lies 0.53 eV below r²SCAN's, and its conduction-band bottom 0.39 eV above r²SCAN's, whose gap is 2.83 eV with the supercell's settings. These values leave out spin–orbit coupling, which narrows the ground state's gap by 0.03 eV. Unless it is said below, a deep level stays put while those edges move, so its depth changes by that edge's shift.", "Only the nearest neighbours are listed, so longer bonds may be left out."], "caution": "Some of these results are doubtful; see the notes after them.", "structure": {"cell": {"a": 5.355, "b": 5.39, "c": 13.001, "alpha": 90.06, "beta": 101.88, "gamma": 90.17}, "sites": [["Bi", "1a", 0, 0, 0], ["Bi", "1a", 0.069, 0.4882, 0.2043], ["Bi", "1a", 0.2771, 0.4822, 0.6084], ["Bi", "1a", 0.4698, 0.5054, 0.0008], ["Bi", "1a", 0.6044, -0.0001, 0.2019], ["Bi", "1a", 0.7654, 0.0079, 0.6141], ["Ti", "1a", 0.1909, 0.0474, 0.4177], ["Ti", "1a", 0.3586, 0.0377, 0.7761], ["Ti", "1a", 0.8703, 0.5439, 0.7802], ["Te", "1a", 0.6909, 0.5577, 0.4242], ["O", "1a", 0.0495, 0.0741, 0.2794], ["O", "1a", 0.0679, 0.281, 0.7287], ["O", "1a", 0.1135, 0.7778, 0.7322], ["O", "1a", 0.2752, 0.2644, 0.098], ["O", "1a", 0.287, 0.7645, 0.0971], ["O", "1a", 0.3372, 0.0809, 0.5824], ["O", "1a", 0.3895, 0.3635, 0.4119], ["O", "1a", 0.3886, 0.0427, 0.9122], ["O", "1a", 0.4837, 0.8557, 0.4077], ["O", "1a", 0.5686, 0.3401, 0.7514], ["O", "1a", 0.6441, 0.84, 0.7543], ["O", "1a", 0.6802, 0.5479, 0.2782], ["O", "1a", 0.6973, 0.5858, 0.5755], ["O", "1a", 0.7744, 0.2676, 0.0978], ["O", "1a", 0.7858, 0.7655, 0.0991], ["O", "1a", 0.9228, 0.287, 0.4628], ["O", "1a", 0.9734, 0.5407, 0.9157], ["O", "1a", 0.9861, 0.7785, 0.452]], "relaxed_in": "r²SCAN", "starting_structure": "a guess, made by putting other elements into another crystal's structure, and relaxing or resizing it with learned potentials"}, "values": {"stable_charges": null, "transition_levels": null, "formation_energy_with_fermi_level_at_valence_band_top_eV": null, "formation_energy_with_fermi_level_in_mid_gap_eV": null}, "ground_state": {"method": "r²SCAN", "program": "our DFT code", "energy_above_hull_meV_per_atom": 0, "magnetic_order": "none"}, "notes_on_the_results": {"notes": ["Charges from +3 to −3 were calculated, in a supercell of 112 atoms whose images lie 10.8 Å apart. There, at one mean-value k-point, away from Γ, VASP relaxed 44 defect structures with PBEsol, and then, with r²SCAN, the best at each charge that the defect held. A relaxation stops, often at its first step in the second functional, once it is predicted to gain under 4 meV more in the first or 8 meV in the second, and that gain is counted. One that runs out of steps may have up to 50 meV left. The size correction (after Kumagai and Oba) uses a static permittivity of 50 to 73 by axis. Of three sites it is on the one that is lowest at a charge of +3, by 0.10 and 0.45 eV in PBEsol. Its other charges were started only there, and on another site its levels may differ.", "The defect's levels aren't settled, since at a charge of −3 a run didn't finish or didn't settle.", "The study goes on without counting those runs of the defect, so none of the numbers below is settled. As the Fermi level rises through the gap, the defect's charge goes from +3 to +2, then +1, then 0, then −1, then −2, then −3. (+3/+2) lies 0.43 eV above the valence-band top and 3.32 eV below the conduction-band bottom. (+2/+1) lies 0.57 eV above the valence-band top and 3.17 eV below the conduction-band bottom. (+1/0) lies 0.85 eV above the valence-band top and 2.89 eV below the conduction-band bottom. (0/−1) lies 2.29 eV above the valence-band top and 1.45 eV below the conduction-band bottom. (−1/−2) lies 2.67 eV above the valence-band top and 1.07 eV below the conduction-band bottom. (−2/−3) lies 2.85 eV above the valence-band top and 0.89 eV below the conduction-band bottom.", "At a charge of +3, it has 5 O at 1.61 to 1.91 Å, where Ti had 5 O at 1.73 to 2.00 Å. At a charge of +2, with one unpaired electron and 75% of the atoms' spin on one Mn, it has 5 O at 1.61 to 1.87 Å, where Ti had 5 O at 1.73 to 2.00 Å. At a charge of +1, with two unpaired electrons and 89% of the atoms' spin on one Mn, it has 5 O at 1.65 to 1.93 Å, where Ti had 5 O at 1.73 to 2.00 Å. At a charge of 0, with three unpaired electrons and 93% of the atoms' spin on one Mn, it has 5 O at 1.75 to 1.92 Å, where Ti had 5 O at 1.73 to 2.00 Å. At a charge of −1, with four unpaired electrons and 93% of the atoms' spin on one Mn, it has 5 O at 1.92 to 2.01 Å, where Ti had 5 O at 1.73 to 2.00 Å.", "Formation energy, not settled: 0.42 eV with the Fermi level in mid-gap (−1.43 eV at the valence-band top and −2.99 eV at the conduction-band bottom), under the conditions of growth that favour the defect most, with chemical potentials, counted from the elements at 0 K, of −3.89 eV for Mn and −7.88 eV for Ti, in equilibrium with O₂ gas at 1000 K and 1 bar, solid Bi₆Te₂O₁₅, solid Bi₄Ti₃O₁₂ from the Materials Project and solid BiMn₂O₅ from the Materials Project. Where the energy is below zero, the defect would form until it had moved the Fermi level.", "At a charge of −1 the defect can capture a hole from the valence-band top, which frees 2.29 eV. Its luminescence isn't settled, since its levels aren't, so these numbers are only for information. The atoms then move, by 3.8 amu^½ Å in mass-weighted distance, and give 1.09 eV to phonons, so the emission peaks at 1.20 eV. Of that relaxation, 0.24 eV is the correction for the cell's size, mostly for the ions' polarisation beyond it. The motion and its forces are only those within the cell. By the forces that set off that motion, the phonons' mean energy is 58 meV, and so the Huang–Rhys factor is 19. That makes the band 0.59 eV wide at half its height in the cold, and 0.66 eV at 300 K. The two states' parabolas cross 0.33 eV up, which is the classical barrier to capture without light. Any error in HSE06's gap passes into these energies.", "At a charge of −2 and −3 at least one starting structure didn't settle, or rearranged the whole cell, and is left out. Where Mn has a partly filled d or f shell, its levels are less sure, since r²SCAN misplaces such a shell.", "The remaining notes are on the crystal's structure and ground state.", "Without spin–orbit coupling, a wide gap in r²SCAN of an oxide of Bi is typically within about 10% of the measured edge of absorption."]}, "run_times": {"this_property": ["Our DFT code, r²SCAN single point (28 atoms, 30 k-points): 14 s on 16 vCPUs (AMD EPYC).", "Our DFT code, HSE06 single point with band energies (28 atoms, 30 k-points, bands at 5 k-points): 8.2 min on 16 vCPUs (AMD EPYC).", "Our DFT code, r²SCAN single point with band energies (28 atoms, 60 k-points, bands at 4 k-points): 24 s on 16 vCPUs (AMD EPYC).", "Our DFT code, r²SCAN DFPT Γ-point phonons, permittivity and Born charges with their ground state (28 atoms, 40 k-points, further k-points of its own for the field's response): 3.9 min on 16 vCPUs (AMD EPYC).", "Our DFT code, r²SCAN DFPT Γ-point phonons with their ground state (28 atoms, 168 k-points): 23 min on 16 vCPUs (AMD EPYC).", "pydefect, finite-size charge corrections, 43 runs: 2 to 4 s each on 4 vCPUs, summing to 1.9 min.", "Its runs, timed or not, include those on the perfect crystal, and any on an element, but not those behind its hull of competing phases."]}}